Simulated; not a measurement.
{"formula": "SrCa3O4", "space_group": "Pm-3m", "property": "point defect", "of": {"defect": "Cl on O's site", "site": ["O", "1b", 0.5, 0.5, 0.5]}, "method": {"name": "HSE06 supercell at one k-point, with the atoms held where r²SCAN left them after a search in PBEsol, and corrected for its size", "program": "VASP 6.6.1, with our DFT code for the band gap and the permittivities, and pydefect 0.10.1 for the correction"}, "notes": ["Only the nearest neighbours are listed, so longer bonds may be left out.", "The remaining notes are on the crystal's structure and ground state.", "The gap in r²SCAN is typically 20 to 30% too narrow, by our tests."], "caution": "Some of these results are doubtful; see the notes after them.", "values": {"host_band_gap_eV": 5.03, "stable_charges": [1, 0], "transition_levels": [{"charges": "+1/0", "above_valence_band_eV": 5.0, "below_conduction_band_eV": 0.03, "kind": "shallow donor"}]}, "structure": {"cell": {"a": 4.901}, "sites": [["Sr", "1a", 0, 0, 0], ["Ca", "3c", 0, 0.5, 0.5], ["O", "1b", 0.5, 0.5, 0.5], ["O", "3d", 0.5, 0, 0]], "relaxed_in": "r²SCAN", "starting_structure": "a calculated one from the Materials Project"}, "ground_state": {"method": "r²SCAN", "program": "our DFT code", "energy_above_hull_meV_per_atom": 45, "magnetic_order": "none"}, "notes_on_the_results": {"notes": ["Charges from +1 to −1 were calculated, in a supercell of 64 atoms whose images lie 9.8 Å apart. There, at one mean-value k-point, away from Γ, VASP relaxed ten defect structures with PBEsol, and then, with r²SCAN, the best at each charge that the defect held. A relaxation stops, often at its first step in the second functional, once it is predicted to gain under 4 meV more in the first or 8 meV in the second, and that gain is counted. One that runs out of steps may have up to 50 meV left. The size correction (after Kumagai and Oba) uses a static permittivity of 18.2. Of two sites it is on the one that is lowest at a charge of +1, by 0.41 eV in PBEsol. Its other charges were started only there, and on another site its levels may differ.", "VASP then ran HSE06 on two of the defect's structures and on the perfect cell, with the atoms held. Those are the states that were stable in r²SCAN or might become so, and the hybrid hasn't tested any other charge. The valence-band top is the perfect cell's highest level, moved by r²SCAN's step from its k-point to the true top, and the gap of 5.0 eV is HSE06's by our DFT code.", "As the Fermi level rises through the gap, the defect's charge goes from +1 to 0. (+1/0) is shallow: no deeper state of its electron was found, and a hydrogen-like model with a calculated band mass of 0.69 free-electron masses binds it by roughly 0.028 eV. No negative state was found to be stable in the gap.", "Counting from the valence-band top, the study from r²SCAN's energies, in the same gap, has (+1/0) shallow, about 0.028 eV from the conduction-band bottom by a hydrogen-like model.", "At a charge of +1, it has 6 Ca at 2.67 Å, where O had 6 Ca at 2.45 Å.", "In HSE06 some of the charge is in a band at a charge of 0, so that state is left out.", "At a charge of −1 the extra electrons spread widely from each of the search's usual starting structures that settled in PBEsol, whose conduction band lies too low. So three distorted starting structures were relaxed again at a k-point where that band lies 1.17 eV higher. None gave a settled structure with those electrons localised in the gap. A DX centre isn't ruled out.", "These further numbers aren't settled. A state at a charge of 0 isn't counted, since some of the charge is in a band. If it is counted, then by HSE06's own states, at +1 and 0, (+1/0) lies 0.11 eV inside the conduction band. The energy of so spread an electron depends on the cell. At its one k-point, the perfect crystal's lowest empty level lies 0.47 eV above the conduction-band bottom, and the electron gains up to 0.14 eV by exchange with itself.", "A shallow level's depth isn't the hybrid's own, since the model takes its mass and permittivity from the study in r²SCAN. HSE06 often makes so wide a gap too narrow, by a few tenths of an eV or, in the widest, by over 2 eV, so levels may lie further from one edge or both than is given, and one just inside the true gap may be missed."], "on_the_method": {"known_error": "Twenty donors' levels were 0.13 eV from measured ones on average, but the eight deeper than 0.1 eV were 0.3 off and the worst 1.2."}}, "run_times": {"this_property": ["Our DFT code, r²SCAN single point (8 atoms, 5×5×5 k-mesh): 4 s on 4 vCPUs (Intel Xeon 6975P-C).", "Our DFT code, HSE06 single point (8 atoms, 54 k-points): 6 s on 16 vCPUs (Intel Xeon).", "Our DFT code, r²SCAN single point with band energies (8 atoms, 256 k-points, bands at 4 k-points): 6 s on 4 vCPUs (Intel Xeon 6975P-C).", "Our DFT code, r²SCAN DFPT Γ-point phonons, permittivity and Born charges with their ground state (8 atoms, 5×5×5 k-mesh, further k-points of its own for the field's response): 37 s on 4 vCPUs (Intel Xeon Platinum 8375C).", "pydefect, finite-size charge corrections, 10 runs: 2 to 4 s each on 4 vCPUs (AMD EPYC), summing to 26 s.", "Its runs, timed or not, include those on the perfect crystal, and the semilocal search for the defect's structures."]}}